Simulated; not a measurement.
{"formula": "BaAcPd2P2", "space_group": "P-3m1", "property": "electric field gradients and quadrupole couplings", "method": {"name": "r²SCAN", "program": "dft", "known_error": "In our tests on 74 crystals, 83 quadrupole couplings of various elements lay typically 10% from the measured ones, and within 25% four times in five, though small ones can be far off."}, "notes": ["The gradients are for atoms at rest. Vzz is the tensor's principal value of largest size. A coupling is the size of eQVzz/h, for the isotope's tabulated quadrupole moment Q (Stone, IAEA, INDC(NDS)-0833, 2021).", "We haven't compared a gradient at Ac with measurement, so the known error doesn't cover it.", "The values leave out spin–orbit coupling."], "caution": "Some of these results are doubtful; see the notes after them.", "values": {"sites": {"Ba": {"Vzz_1e21_V_per_m2": -10.0, "asymmetry": 0.0, "Vzz_axis": "along c", "isotope": "137Ba", "quadrupole_coupling_size_MHz": 57.1, "highest_NQR_line_MHz": 28.6}, "Ac": {"Vzz_1e21_V_per_m2": -8.8, "asymmetry": 0.0}, "Pd": {"Vzz_1e21_V_per_m2": null}, "P": {"Vzz_1e21_V_per_m2": -4.91, "asymmetry": 0.0}}}, "structure": {"cell": {"a": 4.293, "c": 8.897}, "sites": [["Ba", "1a", 0, 0, 0], ["Ac", "1b", 0, 0, 0.5], ["Pd", "2d", "1/3", "2/3", 0.2595], ["P", "2d", "1/3", "2/3", 0.7355]], "relaxed_in": "r²SCAN", "starting_structure": "a calculated one from the Alexandria database"}, "ground_state": {"method": "r²SCAN", "program": "dft", "energy_above_hull_meV_per_atom": 0, "magnetic_order": "none"}, "notes_on_the_results": {"notes": ["In 10²¹ V/m², Vzz comes out as +15.6 (asymmetry 0.00) at Pd. That isn't given as a value, since it's what is left of large parts that cancel, on which our codes have disagreed.", "At Ac and P, a coarser mesh of k-points may change the gradient by up to a quarter, or by 0.04 × 10²¹ V/m² where it is small."]}, "run_times": {"this_property": ["r²SCAN single point with electric field gradients (6 atoms, 3,087 k-points): 29 s on 16 vCPUs (Intel Xeon).", "r²SCAN single point with electric field gradients (6 atoms, 1,575 k-points): 48 s on 4 vCPUs (Intel Xeon).", "Together these used 11 vCPU-minutes."]}}